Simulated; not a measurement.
{"reaction": "Mg(NCO)2 → Mg(NCO) + NCO", "what": "Loss of NCO from bis(isocyanato)magnesium as a radical, in the gas", "ligands": {"NCO": "isocyanato"}, "about": "Each species is calculated as one uncharged molecule in vacuum, in its lowest form found, whatever its form in a real solid, liquid or vapour. Molecules are chosen to fill series, and some have never been made.", "series": ["Loss of NCO from M(NCO)2 as a radical, in the gas", "Loss of X from MgX2 as a radical, in the gas", "Loss of NCO from Mg(NCO)Z as a radical, in the gas"], "method": {"program": "The DFT code, in Gaussian basis sets, with all electrons and scalar relativity (X2C).", "structures": "Shapes, conformers and spins were searched with the learned potential OrbMol-v2. The lowest few of each spin were then relaxed in PBE0-D3(BJ), which also gave the harmonic vibrations. That used x2c-TZVPPall on C and H, and the energies' basis on other atoms.", "energies": "Single points on those structures, each with a search for lower electronic states, in x2c-TZVPPall (quadruple zeta from K on) with added diffuse functions, and with no counterpoise correction. Open shells are unrestricted, and so is a singlet where that lowers it. Each species has the spin that is lowest in ωB97M-V, which is the main method. ωB97M(2) is a double hybrid.", "CCSD(T)": "On restricted Hartree–Fock orbitals, in x2c-TZVPPall, plus MP2's change on going to x2c-QZVPPall with added diffuse functions. Hf to Hg instead have cc-pwCVTZ-PP and cc-pwCVQZ-PP, with core potentials. The valence is correlated, with any shells just under it, and the rest is frozen. It isn't extrapolated to a complete basis.", "thermal_terms": "An ideal gas at 1 bar, of rigid rotors with PBE0-D3(BJ)'s unscaled harmonic vibrations. The entropy of modes under about 100 cm⁻¹ is damped by Grimme's formula. Only one conformer counts, so entropies and free energies of floppy molecules are rough. All the methods share these terms, and the spin–orbit shift.", "charges_and_bond_orders": "Intrinsic charges and spin populations come from the DFT code's own form of intrinsic atomic orbitals, and bond orders are Wiberg–Mayer indices in similar orbitals.", "spin_orbit_coupling": "Only degenerate radicals' first-order lowering is counted, from their PBE0 orbitals, or for a free atom from the DFT code's built-in PBE atom."}, "check_against_measurements": "This reaction counts as unchecked, as the check had too few cases like it. On 36 measured main-group bond enthalpies (nearly all to H, halogens or alkyls, and none of them to Ga or In), ωB97M-V is off by a mean of 10 kJ/mol (3.1%), and passes the marks that were set beforehand.", "check_of_the_search": "Of 139 random reactions that were searched again, with 2.5 times the effort and other random starts, 0 of 263 species and 2 of 32 saddles came out over 4 kJ/mol lower. The largest fall in a barrier was 41 kJ/mol (13%). The reaction enthalpies moved by a mean of 0.1 kJ/mol (0.04%). That leaves out 1 whose repeat hadn't ended.", "products_less_reactants": {"enthalpy_at_298_K_kJ_per_mol": {"ωB97M-V": 463.4, "PBE0-D3(BJ)": 444.6, "r²SCAN-D4": 442.4, "ωB97M(2)": 449.9, "CCSD(T)": 461.5}, "agreement": "The 5 values agree on its sign. They span 21 kJ/mol, or 5% of ωB97M-V's.", "its_parts_kJ_per_mol": {"ωB97M-V electronic energy": 472.8, "spin–orbit shift": -0.5, "PBE0-D3(BJ) zero-point energy": -9.7, "heating to 298 K": 0.9}, "PBE0-D3(BJ)_entropy_at_298_K_J_per_mol_K": 164, "ωB97M-V_Gibbs_energy_at_1_bar_kJ_per_mol": {"298 K": 415, "500 K": 380, "700 K": 345}, "D3(BJ)_dispersion's_part_of_PBE0's_value_kJ_per_mol": 2.5}, "the_broken_bond_in_PBE0-D3(BJ)": {"ligand": "NCO", "distances_Å": {"Mg–N": 1.861}, "bond_order": 0.3, "relaxed_force_constant_N_per_m": 291, "ligand's_intrinsic_charge_e": -0.84, "ligand's_Bader_charge_e": -0.88, "electronic_energy_to_part_the_unrelaxed_fragments_kJ_per_mol": 456, "their_relaxation_afterwards_kJ_per_mol": {"the rest": -1, "the ligand": -3}}, "ceilings_on_the_rate": {"method": "A rough ceiling, as no path was searched: the equilibrium constant, times the rate at which the two products would rejoin if every collision of hard spheres 5 Å across did so, and at most kT/h. A barrier to rejoining, a change of spin or the need to line up makes the real rate lower, perhaps by powers of ten. It's the forward rate alone, in the high-pressure limit, so a small molecule at a reactor's pressure can be far slower, and a surface far faster. The rates aren't checked against measurements, and an error of 10 kJ/mol changes one 8-fold at 300 °C. The methods share their entropies, whose error can be tenfold too, and isn't in the spread.", "200 °C": {"log10_of_the_rate_per_s": {"ωB97M-V": -32.6, "PBE0-D3(BJ)": -30.5, "r²SCAN-D4": -30.2, "ωB97M(2)": -31.1, "CCSD(T)": -32.3}, "spread_across_methods_in_powers_of_ten": 2.3, "in_ωB97M-V": {"set_by": "the products' parting", "ΔH_kJ_per_mol": 462, "log10_of_the_prefactor_of_exp(−ΔH/RT)_per_s": 18.5}}, "300 °C": {"log10_of_the_rate_per_s": {"ωB97M-V": -23.6, "PBE0-D3(BJ)": -21.9, "r²SCAN-D4": -21.7, "ωB97M(2)": -22.4, "CCSD(T)": -23.4}, "spread_across_methods_in_powers_of_ten": 1.9, "in_ωB97M-V": {"set_by": "the products' parting", "ΔH_kJ_per_mol": 461, "log10_of_the_prefactor_of_exp(−ΔH/RT)_per_s": 18.4}}, "400 °C": {"log10_of_the_rate_per_s": {"ωB97M-V": -17.3, "PBE0-D3(BJ)": -15.9, "r²SCAN-D4": -15.7, "ωB97M(2)": -16.3, "CCSD(T)": -17.2}, "spread_across_methods_in_powers_of_ten": 1.6, "in_ωB97M-V": {"set_by": "the products' parting", "ΔH_kJ_per_mol": 460, "log10_of_the_prefactor_of_exp(−ΔH/RT)_per_s": 18.4}}}, "species": [{"species": "Mg(NCO)2", "name": "bis(isocyanato)magnesium", "formula": "C2MgN2O2", "spin": "singlet", "starts_relaxed": {"by the learned potential": 32, "by DFT, until clearly higher": 3}, "in_PBE0-D3(BJ)": {"bonds_to_the_centre": [{"ligand": "NCO", "count": 2, "distances_Å": {"Mg–N": 1.861}, "bond_order": 0.3, "relaxed_force_constant_N_per_m": 291, "ligand's_intrinsic_charge_e": -0.84}], "angles_degrees": {"N–Mg–N": [180]}, "centre's_charge_e": {"intrinsic": 1.69, "Bader": 1.76}, "dipole_moment_D": 0.0, "highest_filled_level_eV": -8.35, "orbital_gap_eV": 6.67, "zero_point_energy_kJ_per_mol": 70.8, "entropy_at_298_K_J_per_mol_K": 342, "strongest_harmonic_infrared_bands_[cm⁻¹,km/mol]": [[156, 159], [659, 77], [669, 260], [1471, 39], [2352, 3036]], "atoms_Å": "Mg 0.000 0.000 0.000; O 1.279 0.292 -4.018; C 0.925 0.212 -2.906; N 0.563 0.129 -1.769; O -1.281 -0.291 4.018; C -0.926 -0.211 2.905; N -0.564 -0.129 1.769"}}, {"species": "Mg(NCO)", "name": "(isocyanato)magnesium", "formula": "CMgNO", "spin": "doublet", "⟨S²⟩_in_ωB97M-V": 0.75, "starts_relaxed": {"by the learned potential": 16, "by DFT, until clearly higher": 3}, "in_PBE0-D3(BJ)": {"bonds_to_the_centre": [{"ligand": "NCO", "count": 1, "distances_Å": {"Mg–N": 1.895}, "bond_order": 0.23, "relaxed_force_constant_N_per_m": 244, "ligand's_intrinsic_charge_e": -0.91}], "centre's_charge_e": {"intrinsic": 0.91, "Bader": 0.91}, "centre's_intrinsic_spin_population": 0.91, "dipole_moment_D": 4.76, "highest_filled_level_eV": -5.9, "orbital_gap_eV": 3.21, "zero_point_energy_kJ_per_mol": 34.3, "entropy_at_298_K_J_per_mol_K": 274, "strongest_harmonic_infrared_bands_[cm⁻¹,km/mol]": [[496, 108], [658, 34], [1443, 9], [2345, 1486]], "atoms_Å": "Mg 0.000 0.000 0.000; O -1.084 -1.360 3.894; C -0.786 -0.985 2.822; N -0.482 -0.604 1.730"}}, {"species": "NCO", "name": "the neutral radical of the isocyanato ligand", "formula": "CNO", "smiles": "[N]=C=O", "spin": "doublet", "⟨S²⟩_in_ωB97M-V": 0.764}], "run_times": ["search over shapes, conformers and spins, with the learned potential OrbMol-v2, 3 runs (3 to 7 atoms): 10 to 35 s each on 4 vCPUs (AMD EPYC).", "PBE0-D3(BJ) relaxations and vibrations, in the DFT code, 3 runs (3 to 7 atoms): 67 to 212 s each on 4 vCPUs (AMD EPYC, Intel Xeon).", "single points in four functionals, with PBE0's charges and bond orders, in the DFT code, 3 runs (3 to 7 atoms): 20 to 56 s each on 4 vCPUs (AMD EPYC).", "CCSD(T) in a triple-zeta basis, and MP2 in a quadruple-zeta one, in the DFT code (7 atoms): 39 s on 8 vCPUs (AMD EPYC).", "CCSD(T) in a triple-zeta basis, and MP2 in a quadruple-zeta one, in the DFT code, 2 runs (3 to 4 atoms): 20 to 29 s each on 4 vCPUs (AMD EPYC).", "PBE0-D3(BJ) single points of the two unrelaxed fragments, in the DFT code (4 atoms): 6 s on 4 vCPUs (AMD EPYC)."]}